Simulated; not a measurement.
{"series": "Core levels after adsorption of Ru(EtCp)(dmpd) on hydroxylated amorphous oxides", "what_changes": "the oxide", "about": "These values are gathered from the members' own records, and the series may have further members that aren't given here. A pair of members is compared in the methods that have both. The methods disagree on it if two put it in opposite orders, each by more than any stated margin, and it's otherwise too close to tell if one is within that margin. Signs are counted likewise. A percentage is null where the mean size is within the margin. Agreement between methods doesn't show that they're right.", "quantities": [{"quantity": "Ru 3d5/2 binding energy from the clean face's vacuum level, in eV", "methods_and_checks": ["Plane-wave PAW DFT in VASP 6.6.1, as the difference of total energies with and without a core hole, corrected on a surface for the hole's periodic images. Each functional takes the same structure, which r²SCAN+rVV10 in our DFT code relaxed, mostly from a learned potential's proposal. Each element's binding energies are tied to one measured line, so the functionals' agreement on their size shows little, and it's their changes between members that test them. The runs have a frozen core, and on our test molecules r²SCAN's 2p shifts of Al, Si, P and S were on average 6 to 7% larger than all-electron PySCF's, by up to 0.6 eV, and some metals' were off by as large a share or more. A small shift whose initial- and final-state parts nearly cancel can be off by a larger one. A member with unlike atoms of an element gives the sort that its note names. Unless the quantity names an element, that atom can be of another element from one member to the next, as the one that binds comes first. Outside metals each face has its own zero, its vacuum level, so a change of binding energy between faces includes that of their potentials, and spectra wouldn't show it as it stands. Members can differ in their site and coverage, and their own records have the known errors."], "members": [{"member": "amorphous Al₂O₃ with 7.2 OH per nm²", "note": "3d5/2 of Ru in Ru(EtCp)(dmpd) (which has no bond to the surface), bonded to 10 C; its sort is unchecked against measurements", "r²SCAN": 285.41, "HSE06": 285.43, "PBEsol": 285.27}, {"member": "amorphous SiO₂ with 4.1 OH per nm²", "note": "3d5/2 of Ru in Ru(EtCp)(dmpd) (which has no bond to the surface), bonded to 10 C; its sort is unchecked against measurements", "r²SCAN": 285.87, "HSE06": 285.88, "PBEsol": 285.75}], "agreement": {"margin": 0.1, "all methods": {"on_each_member's_sign": {"agree": 2, "disagree": 0}, "on_each_pair's_order": {"agree": 1, "disagree": 0}}, "HSE06 against r²SCAN": {"on_each_member's_sign": {"agree": 2, "disagree": 0}, "on_each_pair's_order": {"agree": 1, "disagree": 0}, "mean_difference": 0.015, "mean_absolute_difference_as_percent_of_the_mean_size": 0.0, "mean_absolute_difference_in_changes_between_members_as_percent_of_their_mean_size": 2.2}, "PBEsol against r²SCAN": {"on_each_member's_sign": {"agree": 2, "disagree": 0}, "on_each_pair's_order": {"agree": 1, "disagree": 0}, "mean_difference": -0.13, "mean_absolute_difference_as_percent_of_the_mean_size": 0.0, "mean_absolute_difference_in_changes_between_members_as_percent_of_their_mean_size": 4.3}}}, {"quantity": "shift from free Ru(EtCp)(dmpd)'s Ru bonded to 10 C, in eV", "methods_and_checks": ["Plane-wave PAW DFT in VASP 6.6.1, as the difference of total energies with and without a core hole, corrected on a surface for the hole's periodic images. Each functional takes the same structure, which r²SCAN+rVV10 in our DFT code relaxed, mostly from a learned potential's proposal. Each element's binding energies are tied to one measured line, so the functionals' agreement on their size shows little, and it's their changes between members that test them. The runs have a frozen core, and on our test molecules r²SCAN's 2p shifts of Al, Si, P and S were on average 6 to 7% larger than all-electron PySCF's, by up to 0.6 eV, and some metals' were off by as large a share or more. A small shift whose initial- and final-state parts nearly cancel can be off by a larger one. A member with unlike atoms of an element gives the sort that its note names. Unless the quantity names an element, that atom can be of another element from one member to the next, as the one that binds comes first. Outside metals each face has its own zero, its vacuum level, so a change of binding energy between faces includes that of their potentials, and spectra wouldn't show it as it stands. Members can differ in their site and coverage, and their own records have the known errors."], "members": [{"member": "amorphous Al₂O₃ with 7.2 OH per nm²", "note": "3d5/2 of Ru in Ru(EtCp)(dmpd) (which has no bond to the surface), bonded to 10 C; counted from free Ru(EtCp)(dmpd)'s Ru bonded to 10 C; its sort is unchecked against measurements", "r²SCAN": -0.2, "HSE06": -0.19, "PBEsol": -0.27}, {"member": "amorphous SiO₂ with 4.1 OH per nm²", "note": "3d5/2 of Ru in Ru(EtCp)(dmpd) (which has no bond to the surface), bonded to 10 C; counted from free Ru(EtCp)(dmpd)'s Ru bonded to 10 C; its sort is unchecked against measurements", "r²SCAN": 0.26, "HSE06": 0.26, "PBEsol": 0.21}], "agreement": {"margin": 0.1, "all methods": {"on_each_member's_sign": {"agree": 2, "disagree": 0}, "on_each_pair's_order": {"agree": 1, "disagree": 0}}, "HSE06 against r²SCAN": {"on_each_member's_sign": {"agree": 2, "disagree": 0}, "on_each_pair's_order": {"agree": 1, "disagree": 0}, "mean_difference": 0.005, "mean_absolute_difference_as_percent_of_the_mean_size": 2.2, "mean_absolute_difference_in_changes_between_members_as_percent_of_their_mean_size": 2.2}, "PBEsol against r²SCAN": {"on_each_member's_sign": {"agree": 2, "disagree": 0}, "on_each_pair's_order": {"agree": 1, "disagree": 0}, "mean_difference": -0.06, "mean_absolute_difference_as_percent_of_the_mean_size": 26.1, "mean_absolute_difference_in_changes_between_members_as_percent_of_their_mean_size": 4.3}}}, {"quantity": "C 1s binding energy from the clean face's vacuum level, in eV", "methods_and_checks": ["Plane-wave PAW DFT in VASP 6.6.1, as the difference of total energies with and without a core hole, corrected on a surface for the hole's periodic images. Each functional takes the same structure, which r²SCAN+rVV10 in our DFT code relaxed, mostly from a learned potential's proposal. Each element's binding energies are tied to one measured line, so the functionals' agreement on their size shows little, and it's their changes between members that test them. The runs have a frozen core, and on our test molecules r²SCAN's 2p shifts of Al, Si, P and S were on average 6 to 7% larger than all-electron PySCF's, by up to 0.6 eV, and some metals' were off by as large a share or more. A small shift whose initial- and final-state parts nearly cancel can be off by a larger one. A member with unlike atoms of an element gives the sort that its note names. Unless the quantity names an element, that atom can be of another element from one member to the next, as the one that binds comes first. Outside metals each face has its own zero, its vacuum level, so a change of binding energy between faces includes that of their potentials, and spectra wouldn't show it as it stands. Members can differ in their site and coverage, and their own records have the known errors."], "members": [{"member": "amorphous Al₂O₃ with 7.2 OH per nm²", "note": "1s of C in Ru(EtCp)(dmpd) (which has no bond to the surface), bonded to 2 H, C and Ru; its sort is unchecked against measurements", "r²SCAN": 288.78, "HSE06": 288.84, "PBEsol": 288.86}, {"member": "amorphous SiO₂ with 4.1 OH per nm²", "note": "1s of C in Ru(EtCp)(dmpd) (which has no bond to the surface), bonded to H, 2 C and Ru; its sort is unchecked against measurements", "r²SCAN": 289.9, "HSE06": 289.97, "PBEsol": 289.97}]}, {"quantity": "shift from free Ru(EtCp)(dmpd)'s C bonded to 2 H, C and Ru, in eV", "methods_and_checks": ["Plane-wave PAW DFT in VASP 6.6.1, as the difference of total energies with and without a core hole, corrected on a surface for the hole's periodic images. Each functional takes the same structure, which r²SCAN+rVV10 in our DFT code relaxed, mostly from a learned potential's proposal. Each element's binding energies are tied to one measured line, so the functionals' agreement on their size shows little, and it's their changes between members that test them. The runs have a frozen core, and on our test molecules r²SCAN's 2p shifts of Al, Si, P and S were on average 6 to 7% larger than all-electron PySCF's, by up to 0.6 eV, and some metals' were off by as large a share or more. A small shift whose initial- and final-state parts nearly cancel can be off by a larger one. A member with unlike atoms of an element gives the sort that its note names. Unless the quantity names an element, that atom can be of another element from one member to the next, as the one that binds comes first. Outside metals each face has its own zero, its vacuum level, so a change of binding energy between faces includes that of their potentials, and spectra wouldn't show it as it stands. Members can differ in their site and coverage, and their own records have the known errors."], "members": [{"member": "amorphous Al₂O₃ with 7.2 OH per nm²", "note": "1s of C in Ru(EtCp)(dmpd) (which has no bond to the surface), bonded to 2 H, C and Ru; counted from free Ru(EtCp)(dmpd)'s C bonded to 2 H, C and Ru; its sort is unchecked against measurements", "r²SCAN": -0.25, "HSE06": -0.23, "PBEsol": -0.32}, {"member": "amorphous SiO₂ with 4.1 OH per nm²", "note": "1s of C in Ru(EtCp)(dmpd) (which has no bond to the surface), bonded to 2 H, C and Ru; counted from free Ru(EtCp)(dmpd)'s C bonded to 2 H, C and Ru; its sort is unchecked against measurements", "r²SCAN": 0.2, "HSE06": 0.21, "PBEsol": 0.16}], "agreement": {"margin": 0.1, "all methods": {"on_each_member's_sign": {"agree": 2, "disagree": 0}, "on_each_pair's_order": {"agree": 1, "disagree": 0}}, "HSE06 against r²SCAN": {"on_each_member's_sign": {"agree": 2, "disagree": 0}, "on_each_pair's_order": {"agree": 1, "disagree": 0}, "mean_difference": 0.015, "mean_absolute_difference_as_percent_of_the_mean_size": 6.7, "mean_absolute_difference_in_changes_between_members_as_percent_of_their_mean_size": 2.2}, "PBEsol against r²SCAN": {"on_each_member's_sign": {"agree": 2, "disagree": 0}, "on_each_pair's_order": {"agree": 1, "disagree": 0}, "mean_difference": -0.055, "mean_absolute_difference_as_percent_of_the_mean_size": 24.4, "mean_absolute_difference_in_changes_between_members_as_percent_of_their_mean_size": 6.7}}}, {"quantity": "shift from free Ru(EtCp)(dmpd)'s C bonded to H, 2 C and Ru, in eV", "methods_and_checks": ["Plane-wave PAW DFT in VASP 6.6.1, as the difference of total energies with and without a core hole, corrected on a surface for the hole's periodic images. Each functional takes the same structure, which r²SCAN+rVV10 in our DFT code relaxed, mostly from a learned potential's proposal. Each element's binding energies are tied to one measured line, so the functionals' agreement on their size shows little, and it's their changes between members that test them. The runs have a frozen core, and on our test molecules r²SCAN's 2p shifts of Al, Si, P and S were on average 6 to 7% larger than all-electron PySCF's, by up to 0.6 eV, and some metals' were off by as large a share or more. A small shift whose initial- and final-state parts nearly cancel can be off by a larger one. A member with unlike atoms of an element gives the sort that its note names. Unless the quantity names an element, that atom can be of another element from one member to the next, as the one that binds comes first. Outside metals each face has its own zero, its vacuum level, so a change of binding energy between faces includes that of their potentials, and spectra wouldn't show it as it stands. Members can differ in their site and coverage, and their own records have the known errors."], "members": [{"member": "amorphous Al₂O₃ with 7.2 OH per nm²", "note": "1s of C in Ru(EtCp)(dmpd) (which has no bond to the surface), bonded to H, 2 C and Ru; counted from free Ru(EtCp)(dmpd)'s C bonded to H, 2 C and Ru (the one at 289.82 eV in r²SCAN, 1.42, 1.43 and 2.20 Å from its heavy neighbours); its sort is unchecked against measurements. Of its like atoms that share a line, only the one with the hole gives the shift. They differ in the gas, so a step to another member can include a change of atom.", "r²SCAN": -0.17, "HSE06": -0.15, "PBEsol": -0.25}, {"member": "amorphous SiO₂ with 4.1 OH per nm²", "note": "1s of C in Ru(EtCp)(dmpd) (which has no bond to the surface), bonded to H, 2 C and Ru; counted from free Ru(EtCp)(dmpd)'s C bonded to H, 2 C and Ru (the one at 289.78 eV in r²SCAN, 1.43, 1.43 and 2.22 Å from its heavy neighbours); its sort is unchecked against measurements. Of its like atoms that share a line, only the one with the hole gives the shift. They differ in the gas, so a step to another member can include a change of atom.", "r²SCAN": 0.12, "HSE06": 0.1, "PBEsol": 0.05}], "agreement": {"margin": 0.1, "all methods": {"on_each_member's_sign": {"agree": 1, "disagree": 0, "too_close_to_tell": 1}, "on_each_pair's_order": {"agree": 1, "disagree": 0}}, "HSE06 against r²SCAN": {"on_each_member's_sign": {"agree": 1, "disagree": 0, "too_close_to_tell": 1}, "on_each_pair's_order": {"agree": 1, "disagree": 0}, "mean_difference": 0.0, "mean_absolute_difference_as_percent_of_the_mean_size": 13.8, "mean_absolute_difference_in_changes_between_members_as_percent_of_their_mean_size": 13.8}, "PBEsol against r²SCAN": {"on_each_member's_sign": {"agree": 1, "disagree": 0, "too_close_to_tell": 1}, "on_each_pair's_order": {"agree": 1, "disagree": 0}, "mean_difference": -0.075, "mean_absolute_difference_as_percent_of_the_mean_size": 51.7, "mean_absolute_difference_in_changes_between_members_as_percent_of_their_mean_size": 3.4}}}, {"quantity": "shift from free Ru(EtCp)(dmpd)'s C bonded to 3 C and Ru, in eV", "methods_and_checks": ["Plane-wave PAW DFT in VASP 6.6.1, as the difference of total energies with and without a core hole, corrected on a surface for the hole's periodic images. Each functional takes the same structure, which r²SCAN+rVV10 in our DFT code relaxed, mostly from a learned potential's proposal. Each element's binding energies are tied to one measured line, so the functionals' agreement on their size shows little, and it's their changes between members that test them. The runs have a frozen core, and on our test molecules r²SCAN's 2p shifts of Al, Si, P and S were on average 6 to 7% larger than all-electron PySCF's, by up to 0.6 eV, and some metals' were off by as large a share or more. A small shift whose initial- and final-state parts nearly cancel can be off by a larger one. A member with unlike atoms of an element gives the sort that its note names. Unless the quantity names an element, that atom can be of another element from one member to the next, as the one that binds comes first. Outside metals each face has its own zero, its vacuum level, so a change of binding energy between faces includes that of their potentials, and spectra wouldn't show it as it stands. Members can differ in their site and coverage, and their own records have the known errors."], "members": [{"member": "amorphous Al₂O₃ with 7.2 OH per nm²", "note": "1s of C in Ru(EtCp)(dmpd) (which has no bond to the surface), bonded to 3 C and Ru; counted from free Ru(EtCp)(dmpd)'s C bonded to 3 C and Ru (the mean of 3 such atoms, at 290.18 eV in r²SCAN, which lie from 290.13 to 290.21); its sort is unchecked against measurements", "r²SCAN": -0.3, "HSE06": -0.28, "PBEsol": -0.37}, {"member": "amorphous SiO₂ with 4.1 OH per nm²", "note": "1s of C in Ru(EtCp)(dmpd) (which has no bond to the surface), bonded to 3 C and Ru; counted from free Ru(EtCp)(dmpd)'s C bonded to 3 C and Ru (the mean of 3 such atoms, at 290.18 eV in r²SCAN, which lie from 290.13 to 290.21); its sort is unchecked against measurements", "r²SCAN": 0.21, "HSE06": 0.23, "PBEsol": 0.16}], "agreement": {"margin": 0.1, "all methods": {"on_each_member's_sign": {"agree": 2, "disagree": 0}, "on_each_pair's_order": {"agree": 1, "disagree": 0}}, "HSE06 against r²SCAN": {"on_each_member's_sign": {"agree": 2, "disagree": 0}, "on_each_pair's_order": {"agree": 1, "disagree": 0}, "mean_difference": 0.02, "mean_absolute_difference_as_percent_of_the_mean_size": 7.8, "mean_absolute_difference_in_changes_between_members_as_percent_of_their_mean_size": 0.0}, "PBEsol against r²SCAN": {"on_each_member's_sign": {"agree": 2, "disagree": 0}, "on_each_pair's_order": {"agree": 1, "disagree": 0}, "mean_difference": -0.06, "mean_absolute_difference_as_percent_of_the_mean_size": 23.5, "mean_absolute_difference_in_changes_between_members_as_percent_of_their_mean_size": 3.9}}}, {"quantity": "shift from free Ru(EtCp)(dmpd)'s C bonded to 3 H and C, in eV", "methods_and_checks": ["Plane-wave PAW DFT in VASP 6.6.1, as the difference of total energies with and without a core hole, corrected on a surface for the hole's periodic images. Each functional takes the same structure, which r²SCAN+rVV10 in our DFT code relaxed, mostly from a learned potential's proposal. Each element's binding energies are tied to one measured line, so the functionals' agreement on their size shows little, and it's their changes between members that test them. The runs have a frozen core, and on our test molecules r²SCAN's 2p shifts of Al, Si, P and S were on average 6 to 7% larger than all-electron PySCF's, by up to 0.6 eV, and some metals' were off by as large a share or more. A small shift whose initial- and final-state parts nearly cancel can be off by a larger one. A member with unlike atoms of an element gives the sort that its note names. Unless the quantity names an element, that atom can be of another element from one member to the next, as the one that binds comes first. Outside metals each face has its own zero, its vacuum level, so a change of binding energy between faces includes that of their potentials, and spectra wouldn't show it as it stands. Members can differ in their site and coverage, and their own records have the known errors."], "members": [{"member": "amorphous Al₂O₃ with 7.2 OH per nm²", "note": "1s of C in Ru(EtCp)(dmpd) (which has no bond to the surface), bonded to 3 H and C; counted from free Ru(EtCp)(dmpd)'s C bonded to 3 H and C (the mean of 3 such atoms, at 290.25 eV in r²SCAN); its sort is unchecked against measurements", "r²SCAN": -0.48, "HSE06": -0.48, "PBEsol": -0.54}, {"member": "amorphous SiO₂ with 4.1 OH per nm²", "note": "1s of C in Ru(EtCp)(dmpd) (which has no bond to the surface), bonded to 3 H and C; the mean of 1 at -0.40 and 2 at 0.08 in r²SCAN; counted from free Ru(EtCp)(dmpd)'s C bonded to 3 H and C (the one at 290.23 eV in r²SCAN, 1.52 Å from its heavy neighbour) and free Ru(EtCp)(dmpd)'s C bonded to 3 H and C (the mean of 2 such atoms, at 290.27 eV in r²SCAN); its sort is unchecked against measurements", "r²SCAN": -0.08, "HSE06": -0.07, "PBEsol": -0.12}], "agreement": {"margin": 0.1, "all methods": {"on_each_member's_sign": {"agree": 1, "disagree": 0, "too_close_to_tell": 1}, "on_each_pair's_order": {"agree": 1, "disagree": 0}}, "HSE06 against r²SCAN": {"on_each_member's_sign": {"agree": 1, "disagree": 0, "too_close_to_tell": 1}, "on_each_pair's_order": {"agree": 1, "disagree": 0}, "mean_difference": 0.005, "mean_absolute_difference_as_percent_of_the_mean_size": 1.8, "mean_absolute_difference_in_changes_between_members_as_percent_of_their_mean_size": 2.5}, "PBEsol against r²SCAN": {"on_each_member's_sign": {"agree": 1, "disagree": 0, "too_close_to_tell": 1}, "on_each_pair's_order": {"agree": 1, "disagree": 0}, "mean_difference": -0.05, "mean_absolute_difference_as_percent_of_the_mean_size": 17.9, "mean_absolute_difference_in_changes_between_members_as_percent_of_their_mean_size": 5.0}}}, {"quantity": "shift from free Ru(EtCp)(dmpd)'s C bonded to 2 H and 2 C, in eV", "methods_and_checks": ["Plane-wave PAW DFT in VASP 6.6.1, as the difference of total energies with and without a core hole, corrected on a surface for the hole's periodic images. Each functional takes the same structure, which r²SCAN+rVV10 in our DFT code relaxed, mostly from a learned potential's proposal. Each element's binding energies are tied to one measured line, so the functionals' agreement on their size shows little, and it's their changes between members that test them. The runs have a frozen core, and on our test molecules r²SCAN's 2p shifts of Al, Si, P and S were on average 6 to 7% larger than all-electron PySCF's, by up to 0.6 eV, and some metals' were off by as large a share or more. A small shift whose initial- and final-state parts nearly cancel can be off by a larger one. A member with unlike atoms of an element gives the sort that its note names. Unless the quantity names an element, that atom can be of another element from one member to the next, as the one that binds comes first. Outside metals each face has its own zero, its vacuum level, so a change of binding energy between faces includes that of their potentials, and spectra wouldn't show it as it stands. Members can differ in their site and coverage, and their own records have the known errors."], "members": [{"member": "amorphous Al₂O₃ with 7.2 OH per nm²", "note": "1s of C in Ru(EtCp)(dmpd) (which has no bond to the surface), bonded to 2 H and 2 C; counted from free Ru(EtCp)(dmpd)'s C bonded to 2 H and 2 C; its sort is unchecked against measurements", "r²SCAN": -0.55, "HSE06": -0.53, "PBEsol": -0.62}, {"member": "amorphous SiO₂ with 4.1 OH per nm²", "note": "1s of C in Ru(EtCp)(dmpd) (which has no bond to the surface), bonded to 2 H and 2 C; counted from free Ru(EtCp)(dmpd)'s C bonded to 2 H and 2 C; its sort is unchecked against measurements", "r²SCAN": -0.34, "HSE06": -0.33, "PBEsol": -0.38}], "agreement": {"margin": 0.1, "all methods": {"on_each_member's_sign": {"agree": 2, "disagree": 0}, "on_each_pair's_order": {"agree": 1, "disagree": 0}}, "HSE06 against r²SCAN": {"on_each_member's_sign": {"agree": 2, "disagree": 0}, "on_each_pair's_order": {"agree": 1, "disagree": 0}, "mean_difference": 0.015, "mean_absolute_difference_as_percent_of_the_mean_size": 3.4, "mean_absolute_difference_in_changes_between_members_as_percent_of_their_mean_size": 4.8}, "PBEsol against r²SCAN": {"on_each_member's_sign": {"agree": 2, "disagree": 0}, "on_each_pair's_order": {"agree": 1, "disagree": 0}, "mean_difference": -0.055, "mean_absolute_difference_as_percent_of_the_mean_size": 12.4, "mean_absolute_difference_in_changes_between_members_as_percent_of_their_mean_size": 14.3}}}]}